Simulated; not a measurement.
{"what": "the O 1s, In 3d and Al 2p XPS lines at a defect", "defect": "a vacancy of O", "passivant": "H", "place": "2.0 Å into the amorphous Al₂O₃ from interface 1, amorphous InGaZnO₄ under amorphous Al₂O₃", "stack": "amorphous Al₂O₃ on amorphous InGaZnO₄", "series": ["XPS lines: H at the O vacancy of amorphous Al₂O₃ in a stack of amorphous Al₂O₃ on amorphous InGaZnO₄, by its depth at interface 1, amorphous InGaZnO₄ under amorphous Al₂O₃"], "model": "The clean cell has 270 atoms and is 11.0 × 11.0 Å in the plane. It repeats 14 Å of amorphous InGaZnO₄ and 11 Å of amorphous Al₂O₃, with no vacuum. The periodic stack has 14 Å of amorphous InGaZnO₄ and 11 Å of amorphous Al₂O₃, with two abrupt interfaces and no hydrogen. Both glasses were melted and quenched together, with walls to keep their cations from mixing, on the learned potential NEP89, and then annealed on the learned potential PET-MAD, while a restraint kept the layers from polarising along the normal. This one was chosen from 8 that r²SCAN relaxed, by their energies, gaps, built-in fields and odd coordinations. r²SCAN aged it by keeping whichever of 630 local disturbances lowered it, and relaxed its atoms and its period at a fixed area. The disorder of so small a cell leaves a built-in field of about 0.4 V/nm in the amorphous InGaZnO₄, in r²SCAN. It is one model of many possible local structures.", "method": "XPS binding energies by ΔSCF in VASP 6.6.1, with plane waves to 420 eV and PAW potentials, in the screened hybrid HSE06, the meta-GGA r²SCAN and the GGA PBEsol, each self-consistent. A binding energy is the total energy with one core electron taken from one atom, less the ground state's, with the atoms held. The valence electrons relax about the hole. The hole is spherical and has no spin, and the other core electrons are frozen, so there are no multiplets, spin–orbit splittings, satellites or widths. The structures were relaxed beforehand in our DFT code's HSE06. The runs have the one k-point (¼, ¼, ¼). The electron leaves the cell, and the hole's periodic images are removed by this study's own solution of Komsa and Pasquarello's model, with the layers' calculated optical permittivities. That leaves a lone hole at its nearest interface, with the thick layer on each side going on for ever, and with any layer of under 8.5 Å between them as it is. No layer has free carriers. The defect has the lowest form that a search found near its site, from starts that were built by rule or proposed by learned potentials. It's named as it was built, and its bonds show what it became. Only a few of the added and near atoms have a hole. Most near ones were picked for a bond to an added atom or for the largest change of their potential in our DFT code, so they aren't typical. Each charge has the spin that a search for lower electronic states found in our DFT code, and keeps it with the hole. Of the charges that stayed at the defect, those given are up to three that HSE06 has lowest as the Fermi level crosses the upper half of the gap of amorphous InGaZnO₄, with the one at its top, and the neutral one of a bare O vacancy. None under −4 was tried, and those over +4 only for some impurities and added protons. The defect's own images are removed by that model too, with static permittivities, and its cell is lined up with the clean stack at the far atoms. The PAW files are Al_GW, Ga_d, H, In_d, O and Zn. VASP's warning from BRMIX comes once, as a charged cell's run starts from neutral atoms' densities, and is harmless there. Where mixing didn't settle, a run went on by direct minimisation, and any error from FEXCP is that first try's.", "known_errors": "Against measurements, this study's HSE06 values (r²SCAN's at metals) were off on average by 0.32 eV (28.4%) in 55 shifts of atoms at interfaces or defects (with the right sign in 50 of the 51 of 0.3 eV or more), 0.33 eV (12.1%) in 16 shifts between layers (with the right sign in 16 of the 16 of 0.3 eV or more) and 0.42 eV (42% of a typical shift of 1 eV) in 38 lines counted from another element's or from a metal's Fermi level. Our marks are 25% with nine right signs in ten for each of the first two groups, and 0.5 eV for the third. By those, the first misses. Without GeO₂'s values, whose miss led us to change Ge's PAW file, the first group was 0.29 eV (26.6%) off, and the first misses. 49 more measured values have no calculated one. A measured peak's assignment to a bonding is itself often inferred, and some were measured on another shell, as Ga's and Ge's 3d. Of the shifts in the first two groups, O's 12 were 0.50 eV (32.1%) off; In's 2 were 0.20 eV (41%) off, too small. As a test of the frozen core, HSE06's shifts between gas molecules were set against all-electron ΔSCF in PySCF: O 1s was, on average over 15 shifts, 0.02 eV (1%) off; In 3d was, in one shift, within 0.01 eV (1%); Al 2p was, on average over 2 shifts, 0.15 eV (12%) off. In r²SCAN, a cell of twice the area moved six shifts in three clean stacks by up to 0.04 eV (4% of a shift of 1 eV), and a 4 × 4 mesh of k-points by up to 0.01. A shift between two layers includes this model's interface dipole. Its error can only be judged from the band offsets, which have the functional's own error too. In our DFT code's HSE06 its barrier for holes from amorphous InGaZnO₄ into amorphous Al₂O₃, as a mean over its interfaces, is 1.21 eV (127%) under one laboratory's measurement, and has the opposite sign, so which side's band edge is the higher is probably wrong here. Over this study's defects the size checks average 0.02, 0.03 and 0.07 eV at charges 0, ±1 and ±2 (about 9, 3 and 6% of the initial-state changes), though far-reaching forms have none. At ±3 and ±4, where few have one, the correction for the defect's images averages 0.4 eV (25%). No higher charge has one, so those are the least sure. ", "notes": ["With the defect in charge +3, the passivant has left the vacancy's neighbours, and bonds only to O199; the vacancy has moved or spread from the site that is named; H271 lies 2.1 Å from the site of O122, on which it was put; 18 bonds beyond the defect's own atoms have formed or broken, so the changes include a rearrangement of the stack."], "conventions": "A shift is positive where the binding energy is higher, and counts from a layer's mean line in the clean stack: O 1s and In 3d from that of the amorphous InGaZnO₄ and O 1s and Al 2p from that of the amorphous Al₂O₃. A mean line is that of the layer's regular inner atoms, with their mean initial state and the mean screening of up to three of them. A shift's initial-state part is that of the core's Kohn–Sham level in the ground state, and its final-state part is the rest, which comes from how the hole is screened. Where both layers have an element, each atom's shift counts from the layer in which it lies. No shift between the two layers is given, since this model's interface dipole is probably far from a real stack's. Each binding energy is calculated as a difference from the same line in a gas, and put on an absolute scale by the measured O 1s at 539.9 eV in H₂O (as given in Huang, J. Chem. Theory Comput., 20, 7990, 2024) and Al 2p at 79.33 eV in Al(C₅H₇O₂)₃ (as given in Schaaf, Lawrence Berkeley Laboratory preprint LBL-4176, 1975, on an old scale that is probably about 0.2 eV low). A shift uses no measured value. The valence edge of amorphous InGaZnO₄ is its bulk's, at the layer's middle in the clean stack, in each functional's own bands, and a crystal's includes spin–orbit coupling. Its distance from this cell's last filled level is our DFT code's, with r²SCAN's for PBEsol. A measurement from the Fermi level is higher by that level's height over the edge. An IAO charge is an atom's charge in our DFT code's intrinsic atomic orbitals, in HSE06, without the hole. Atoms keep their numbers in the clean stack. A depth counts from the plane that divides two layers, which an interface's own atoms can lie on either side of. Interface 1 is amorphous InGaZnO₄ under amorphous Al₂O₃. Interface 2 is amorphous InGaZnO₄ over amorphous Al₂O₃. Added atoms follow the last. A change is an atom's binding energy with the defect, less its own in the clean stack. Places in Å count from the defect's centre, with z across the layers. In the model of the images the defect is three Gaussian charges of either sign, at that centre and 4 Å above and below it, which add up to its own and are fitted to the far atoms' levels.", "mean_lines_of_the_clean_stack": [{"line": "In 3d", "layer": "amorphous InGaZnO₄", "inner_atoms": 13, "of_which_a_hole_counts_in_the_mean": 3, "shift_eV": "the zero", "In 3d binding energy from the valence edge of amorphous InGaZnO₄, less that of gaseous InCl₃ from the vacuum, eV": {"HSE06": -11.09, "r²SCAN": -10.32, "PBEsol": -10.08}, "standard_deviation_of_their_initial_state_shifts_in_PBEsol_eV": 0.17, "slope_of_the_layer's_initial_state_shifts_along_z_in_PBEsol_eV_per_nm": -0.08, "part of the line that is screening by the other layers, in the continuum model, eV": 0.02}, {"line": "O 1s", "layer": "amorphous InGaZnO₄", "inner_atoms": 45, "of_which_a_hole_counts_in_the_mean": 3, "shift_eV": "the zero", "O 1s binding energy from the valence edge of amorphous InGaZnO₄, eV": {"HSE06": 527.74, "r²SCAN": 528.57, "PBEsol": 528.93}, "standard_deviation_of_their_initial_state_shifts_in_PBEsol_eV": 0.34, "slope_of_the_layer's_initial_state_shifts_along_z_in_PBEsol_eV_per_nm": -0.08, "part of the line that is screening by the other layers, in the continuum model, eV": 0.02}, {"line": "Al 2p", "layer": "amorphous Al₂O₃", "inner_atoms": 25, "of_which_a_hole_counts_in_the_mean": 3, "shift_eV": "the zero", "Al 2p binding energy on a scale that puts the mean O 1s line of the amorphous Al₂O₃ at 531 eV, eV": {"HSE06": 74.56, "r²SCAN": 74.51, "PBEsol": 74.42}, "standard_deviation_of_their_initial_state_shifts_in_PBEsol_eV": 0.38, "slope_of_the_layer's_initial_state_shifts_along_z_in_PBEsol_eV_per_nm": 0.22, "part of the line that is screening by the other layers, in the continuum model, eV": -0.04}, {"line": "O 1s", "layer": "amorphous Al₂O₃", "inner_atoms": 40, "of_which_a_hole_counts_in_the_mean": 3, "shift_eV": "the zero", "standard_deviation_of_their_initial_state_shifts_in_PBEsol_eV": 0.42, "slope_of_the_layer's_initial_state_shifts_along_z_in_PBEsol_eV_per_nm": 0.22, "part of the line that is screening by the other layers, in the continuum model, eV": -0.05}], "the_same_atoms_in_the_clean_stack": [{"atom": "O199", "place": "4.5 Å into the amorphous Al₂O₃ from interface 1", "bonds_angstrom": {"Al183": 1.772, "Al145": 1.871, "Al150": 1.943}, "bond_angles_degrees": [97, 128, 128], "iao_charge": -0.89, "O 1s shift, eV": {"HSE06": -0.23, "r²SCAN": -0.23, "PBEsol": -0.22}, "parts_of_PBEsol's_shift_eV": {"initial_state": -0.1, "final_state": -0.12}}, {"atom": "In25", "place": "0.6 Å into the amorphous Al₂O₃ from interface 1", "bonds_angstrom": {"O106": 2.138, "O225": 2.147, "O117": 2.16, "O122": 2.191, "O229": 2.22}, "iao_charge": 1.31, "In 3d shift, eV": {"HSE06": 0.11, "r²SCAN": 0.14, "PBEsol": 0.14}, "parts_of_PBEsol's_shift_eV": {"initial_state": -0.05, "final_state": 0.19}}, {"atom": "Al183", "place": "3.6 Å into the amorphous Al₂O₃ from interface 1", "bonds_angstrom": {"O205": 1.747, "O220": 1.761, "O122": 1.766, "O199": 1.772}, "iao_charge": 1.34, "Al 2p shift, eV": {"HSE06": -0.43, "r²SCAN": -0.45, "PBEsol": -0.39}, "parts_of_PBEsol's_shift_eV": {"initial_state": -0.44, "final_state": 0.05}}], "with_the_defect": [{"charge": "+3", "net_spin_moment_mu_B": 0, "Fermi levels at which our DFT code's HSE06 has it lowest of the charges that stayed at the defect, in eV over the valence edge of amorphous InGaZnO₄ where that layer comes nearest, in a gap of 2.62 eV": [0.0, 2.62], "place": "3.4 Å into the amorphous Al₂O₃ from interface 1", "new_bonds_angstrom": {"Ga6–O258": 2.15, "Ga7–O117": 1.89, "In25–O134": 2.38, "Zn44–O104": 2.15, "Zn59–O224": 2.28, "O139–Al141": 2.0, "Al146–O213": 2.0, "Al178–O259": 1.8, "Al183–O225": 1.8, "O199–H271": 0.99}, "broken_bonds_angstrom": {"Ga7–O225": 3.69, "Ga12–O259": 2.47, "In31–O117": 3.55, "Zn44–O138": 2.55, "Zn59–O84": 3.84, "O98–Al154": 2.48, "Al141–O219": 2.58, "Al145–O199": 2.89, "Al192–O260": 2.39}, "atoms_with_a_hole": [{"atom": "O199", "which": "bonded to the added H", "place": "4.1 Å into the amorphous Al₂O₃ from interface 1", "bonds_angstrom": {"H271": 0.99, "Al183": 1.772, "Al150": 1.99}, "bond_angles_degrees": [100, 107, 139], "iao_charge": -0.8, "O 1s shift, eV": {"HSE06": 1.64, "r²SCAN": 1.62, "PBEsol": 1.49}, "parts_of_PBEsol's_shift_eV": {"initial_state": 1.25, "final_state": 0.24}, "change_eV": {"HSE06": 1.87, "r²SCAN": 1.85, "PBEsol": 1.72}, "parts_of_PBEsol's_change_eV": {"initial_state": 1.35, "final_state": 0.37}}, {"atom": "In25", "which": "4.4 Å from the defect's centre", "place": "0.7 Å into the amorphous Al₂O₃ from interface 1", "bonds_angstrom": {"O117": 2.107, "O106": 2.113, "O225": 2.13, "O229": 2.182, "O134": 2.377}, "iao_charge": 1.33, "In 3d shift, eV": {"HSE06": 1.01, "r²SCAN": 1.02, "PBEsol": 0.96}, "parts_of_PBEsol's_shift_eV": {"initial_state": 0.78, "final_state": 0.18}, "change_eV": {"HSE06": 0.91, "r²SCAN": 0.88, "PBEsol": 0.82}, "parts_of_PBEsol's_change_eV": {"initial_state": 0.83, "final_state": -0.01}}, {"atom": "Al183", "which": "2.3 Å from the defect's centre", "place": "3.4 Å into the amorphous Al₂O₃ from interface 1", "bonds_angstrom": {"O220": 1.727, "O205": 1.753, "O199": 1.772, "O225": 1.795}, "iao_charge": 1.34, "Al 2p shift, eV": {"HSE06": 0.47, "r²SCAN": 0.43, "PBEsol": 0.43}, "parts_of_PBEsol's_shift_eV": {"initial_state": 0.37, "final_state": 0.06}, "change_eV": {"HSE06": 0.9, "r²SCAN": 0.88, "PBEsol": 0.83}, "parts_of_PBEsol's_change_eV": {"initial_state": 0.81, "final_state": 0.02}}], "near_atoms_angstrom": {"H271": [0.0, 0.0, 0.0], "O199": [0.54, 0.4, 0.73], "O262": [-0.85, -0.94, -0.77], "Al183": [1.96, 1.14, -0.01], "Al150": [0.09, -0.85, 2.21], "O270": [0.21, -2.33, 1.09], "Al147": [-2.14, -1.48, 0.35], "Al157": [0.08, -2.57, -0.72], "Al178": [-1.42, -0.27, -2.31], "O225": [2.55, 0.07, -1.32], "O137": [-2.01, 2.04, 0.45], "O101": [-1.24, 1.52, -2.23], "O233": [-1.8, -1.35, 2.09], "O219": [-0.52, 0.73, 3.05], "Al145": [-1.5, 1.89, 2.14], "O115": [1.78, -2.52, -1.09], "O205": [1.82, 2.81, -0.52], "In25": [3.11, 1.59, -2.69]}, "PBEsol's initial-state changes of the near atoms' lines, with no hole, eV": {"O199 1s": 1.35, "O262 1s": 1.06, "Al183 2p": 0.81, "Al150 2p": 0.55, "O270 1s": 0.5, "Al147 2p": 0.75, "Al157 2p": 0.28, "Al178 2p": 1.01, "O225 1s": 0.58, "O137 1s": 1.28, "O101 1s": 0.83, "O233 1s": 0.6, "O219 1s": 0.63, "Al145 2p": 0.94, "O115 1s": -0.03, "O205 1s": 1.02}}], "agreement_of_the_functionals_on_the_changes": {"margin": 0.1, "all methods": {"on_each_atom's_sign": {"agree": 3, "disagree": 0}, "on_each_pair's_order": {"agree": 2, "disagree": 0, "too_close_to_tell": 1}}, "r²SCAN against HSE06": {"on_each_atom's_sign": {"agree": 3, "disagree": 0}, "on_each_pair's_order": {"agree": 2, "disagree": 0, "too_close_to_tell": 1}, "mean_difference": -0.0233, "mean_absolute_difference_as_percent_of_the_mean_size": 1.9, "mean_absolute_difference_in_changes_between_atoms_as_percent_of_their_mean_size": 1.0}, "PBEsol against HSE06": {"on_each_atom's_sign": {"agree": 3, "disagree": 0}, "on_each_pair's_order": {"agree": 2, "disagree": 0, "too_close_to_tell": 1}, "mean_difference": -0.103, "mean_absolute_difference_as_percent_of_the_mean_size": 8.4, "mean_absolute_difference_in_changes_between_atoms_as_percent_of_their_mean_size": 8.2}}, "median minutes for one hole on 32 CPUs, with each functional starting from the last one's orbitals": {"PBEsol": 6.5, "r²SCAN": 5.4, "HSE06": 57.8}, "run_times": ["single points of the ground state in VASP, in PBEsol, then r²SCAN, then HSE06, 2 runs (270 atoms): 4,811 to 6,063 s each on 32 vCPUs (AMD EPYC, Intel Xeon).", "single points with a core hole in VASP, in PBEsol, then r²SCAN, then HSE06, 18 runs (270 atoms): 2,811 to 8,145 s each on 32 vCPUs (AMD EPYC, Intel Xeon)."]}